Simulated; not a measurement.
{"formula": "SiC", "space_group": "P6_3mc", "property": "electronic permittivity and Born charges", "method": {"name": "HSE06 perturbation theory, with the ions held, on the structure from r²SCAN", "program": "our DFT code", "known_error": "In our tests of HSE06 on 19 crystals without moments, the electronic permittivity was typically 2% from the measured one, and at worst 35% too low."}, "notes": ["The indices and the reflectance, at normal incidence, hold well below the gap and above the vibrations, and the polarisability is by Clausius and Mossotti's relation. A single permittivity is a mean over directions, and the single index and the reflectance follow from the mean electronic permittivity. The principal indices are listed lowest first, and the birefringence is their spread.", "Tensors have x along a and y in the plane of a and b, and a Born tensor is that of the atom at its site's listed position, with a row for each direction of the field.", "The structure's stability wasn't tested in HSE06.", "The remaining notes are on the crystal's structure and ground state.", "The gap in r²SCAN is typically 20 to 30% too narrow, by our tests."], "caution": "The crystal's structure or ground state is in some doubt; see the notes after the results.", "structure": {"cell": {"a": 3.075, "c": 5.048}, "sites": [["Si", "2b", "1/3", "2/3", 0], ["C", "2b", "1/3", "2/3", 0.3758]], "relaxed_in": "r²SCAN", "starting_structure": "a measured one from the Crystallography Open Database"}, "values": {"electronic_permittivity": 6.44, "refractive_index": 2.54, "principal_refractive_indices": [2.517, 2.517, 2.578], "birefringence": 0.061, "reflectance_below_the_gap": 0.189, "electronic_polarisability_Å3_per_formula_unit": 3.18, "electronic_permittivity_tensor": [[6.33, 0, 0], [0, 6.33, 0], [0, 0, 6.64]], "born_charges_e": [{"site": "Si", "mean": 2.75, "tensor": [[2.69, 0, 0], [0, 2.69, 0], [0, 0, 2.88]]}, {"site": "C", "mean": -2.75, "tensor": [[-2.69, 0, 0], [0, -2.69, 0], [0, 0, -2.88]]}]}, "measured": ["The measured electronic permittivity is 6.84, along c, at 300 K, from measured refractive indices, on a single crystal (assessed by Adachi, Optical Constants of Crystalline and Amorphous Semiconductors, 1999).", "The measured electronic permittivity is 6.51, in the basal plane, at 300 K, from measured refractive indices, on a single crystal (assessed by Adachi, Optical Constants of Crystalline and Amorphous Semiconductors, 1999).", "The measured refractive index is 2.616, for light polarised along c, extrapolated to the long-wavelength limit, at 300 K, by minimum deviation, on a single crystal (quoted by Adachi, Optical Constants of Crystalline and Amorphous Semiconductors, 1999).", "The measured refractive index is 2.551, for light polarised in the basal plane, extrapolated to the long-wavelength limit, at 300 K, by minimum deviation, on a single crystal (quoted by Adachi, Optical Constants of Crystalline and Amorphous Semiconductors, 1999).", "An index that is measured with visible or near-infrared light lies above its long-wavelength limit, and the more so the nearer the light is to the gap.", "Measured: electronic permittivity 6.84 (2H, along c).", "Measured: refractive index 2.6686 (2H, at 500 nm).", "Measured on SiC (phase not stated): size of the birefringence 0.043 (visible).", "Measured on SiC (moissanite, P63mc): size of the birefringence 0.043 (synthetic).", "Measured on SiC (hexagonal (synthetic moissanite), P63mc): size of the birefringence 0.043 (single crystal, at 589 nm)."], "ground_state": {"method": "r²SCAN", "program": "our DFT code", "energy_above_hull_meV_per_atom": 0, "magnetic_order": "none"}, "notes_on_the_results": {"notes": ["The remaining notes are on the crystal's structure and ground state.", "Another structure of this formula is level with the crystal within the error of its estimate. The estimate rests on a stored DFT result in VASP's r²SCAN, shifted by a fit to the scale of our DFT code's r²SCAN. Only the shift depends on a structure that a learned potential relaxed."]}, "run_times": {"this_property": ["Our DFT code, HSE06 single point (4 atoms, 75 k-points): 3 s on 16 vCPUs (AMD EPYC).", "Our DFT code, HSE06 DFPT permittivity and Born charges with their ground state (4 atoms, 75 k-points, 600-point k-mesh for the field's response in a reduced basis, 48-point k-mesh for the exact exchange in that response): 39 s on 16 vCPUs (AMD EPYC).", "Together these used 11 vCPU-minutes."]}}